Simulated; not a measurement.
{"formula": "Ti3MnRu2", "space_group": "P4/mmm", "property": "plasma frequency and Fermi velocity", "method": {"name": "r²SCAN", "program": "The DFT code and BoltzTraP2 26.3.1", "known_error": "In our tests on 28 metals, its plasma frequencies missed the measured ones by 13% in the median and were mostly too high, most of all in the magnets Fe and FeSn, at 1.7 and 2.6 times the measured."}, "notes": ["BoltzTraP2 interpolated the bands from 759 irreducible k-points. The sums over the Fermi surface are at 300 K, without spin–orbit coupling. The plasma frequency is Drude's, unscreened. All electrons are taken to have one mean free path λ, which isn't calculated. Correlations that make electrons heavier are left out.", "These are the figures of the magnetic order that is given, and can change much with that order.", "The remaining notes are on the crystal's structure and ground state.", "r²SCAN can give a metal moments that are too large, or that the real one lacks, and can choose the wrong order."], "values": {"plasma_frequency_eV": 3.36, "rms_fermi_velocity_1e5_m_per_s": 4.62, "resistivity_times_mean_free_path_1e-16_ohm_m2": 20.9, "lowest_plasma_frequency_eV": 1.79, "highest_plasma_frequency_eV": 3.92, "resistivity_times_mean_free_path_along_best_axis_1e-16_ohm_m2": 15.4, "resistivity_times_mean_free_path_along_worst_axis_1e-16_ohm_m2": 73.7}, "structure": {"cell": {"a": 3.06, "c": 9.234}, "sites": [["Ti", "1a", 0, 0, 0], ["Ti", "2g", 0, 0, 0.331], ["Mn", "1d", 0.5, 0.5, 0.5], ["Ru", "2h", 0.5, 0.5, 0.1661]], "relaxed_in": "r²SCAN", "starting_structure": "a calculated one from the Open Quantum Materials Database"}, "ground_state": {"method": "r²SCAN", "program": "dft", "energy_above_hull_meV_per_atom": 2, "magnetic_order": "antiferromagnetic"}, "notes_on_the_results": {"notes": ["The plasma frequency is 3.92 eV in the ab plane and 1.79 along c, with a root mean square of 3.36. On their own k-mesh, these sums have 0.29 states per eV and atom at the Fermi level.", "The resistivity times λ is 15.4 × 10⁻¹⁶ Ω m² in the ab plane and 73.7 along c, with a harmonic mean of 20.9."]}, "run_times": {"this_property": ["r²SCAN single point with band energies, 8 runs (12 atoms, 512 k-points, spin-polarised): from 20 s (bands at 63 k-points) to 48 s (bands at 330 k-points) on 16 vCPUs (AMD EPYC), summing to 4.6 min.", "BoltzTraP2, band interpolation and Boltzmann transport, 4 runs (12 atoms, 16 bands): from 6 s (63 irreducible k-points) to 10 s (759 irreducible k-points) on 4 vCPUs (Intel Xeon), summing to 30 s.", "Together these used 75 vCPU-minutes."]}}